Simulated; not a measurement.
{"material": "amorphous SiO₂/largely crystalline HfO₂ with an oxide layer of 50% Sc and 50% Te", "family": "dipole layers between amorphous silica and largely crystalline hafnia", "design": {"dopant": "Sc", "codopant": "Te", "share": 50}, "added_cations_1e14_per_cm2": {"Sc": 3.63, "Te": 3.63}, "method": "Learned potentials made this structure. NEP89 quenched the two films, and PET-MAD relaxed them, and then, with every mass set to 25 u, melted the middle of the stack at 5000 K, held it at 3200 K for 4.5 ps, cooled it to 1400 K in 9 ps and then to 100 K, and relaxed it. r²SCAN at 500 eV (PAW, Γ point, dipole correction) then relaxed it for up to 12 steps, towards 0.12 eV/Å. Atoms tagged 0 stayed where the potentials put them, and those tagged 2 moved as one body. The undoped stacks' and crystalline oxides' values were calculated beforehand in the DFT code, with the same PAW files. A threshold shift is the vacuum step of a blank, which is the same stack with a layer of HfO₂, less this stack's.", "check_against_measurements": "This method missed its check: for six elements, differences between mean shifts were 0.32 V off, where 0.25 was allowed and predicting no change gives 0.44. That supports a large change's direction, and not its size. The other quantities are unchecked. Measured with Sc alone, in other stacks: −0.05 V for a whole film of its oxide, with fixed charge taken out (Adachi et al., ECS Transactions 11(4), 157, 2007). No measured shift was compared for Te.", "limits": "There is no silicon channel, gate metal or fixed charge, and the layer was put at the interface by hand. The potentials have no explicit long-range electrostatics. PET-MAD's energies favour large dipoles more than r²SCAN's do, so it probably exaggerates differences between layers. The slab's free faces can set its gap. The melt's height is fixed by an assumed volume for each oxide, which the added thickness mostly repeats.", "note": "This is one small glass. Its step scatters from glass to glass by 0.6 to 1.2 V, depending on the layer, so only the mean of many is a prediction. A state's shares are as the DFT code divides it among the atoms, and another division would give other shares.", "zero_of_the_shifts": "The blank only adds HfO₂ to HfO₂, which should shift nothing, yet its vacuum step lies 0.26 ± 0.05 V from that of the stack with no layer, for an unknown cause. So the zero of these shifts is unsure by about that much, and those from the blank were mostly more negative than the measured ones.", "threshold_shift_of_all_cells_V": {"mean": -0.511, "standard_error": 0.065, "cells": 126, "mean_from_the_stack_with_no_layer": -0.248}, "r2SCAN": {"vacuum_step_hafnia_less_silica_eV": -0.534, "slab_gap_eV": 3.283, "highest_filled_state_shares": {"O": 0.96, "Si": 0.0, "Hf": 0.04, "Te": 0.0, "Sc": 0.0}, "lowest_empty_state_shares": {"O": 0.46, "Si": 0.02, "Hf": 0.02, "Te": 0.46, "Sc": 0.04}, "threshold_shift_V": -0.432, "largest_force_left_eV_per_angstrom": 0.105, "dopants": {"Sc": {"effective_coordination_number": 5.26, "oxygen_bond_angstrom": 2.118, "share_of_its_oxygens_on_Si": 0.21, "share_of_its_oxygens_on_Hf": 0.79}, "Te": {"effective_coordination_number": 2.97, "oxygen_bond_angstrom": 1.883, "share_of_its_oxygens_on_Si": 0.33, "share_of_its_oxygens_on_Hf": 0.58}}, "Si_O_Si_bridges": 44, "oxygens_on_one_Si": 9, "O_O_bonds": 0}, "HSE06_on_that_structure": {"vacuum_step_hafnia_less_silica_eV": -0.568, "slab_gap_eV": 4.354}, "structure_from_the_learned_potentials": {"cell_angstrom": [10.5, 10.5, 29.0], "elements": "O Si Si Si O O O Si O O O O O O O Si O O Si Si O O Si O O Si O O Si O Si O Si O Si O O O Si O O O O O Si Si O O O Si O O O O Si O O Si O O O O O Si O Si O Si Si Si O O O O Hf O O O Hf Hf O Hf O Hf Hf O O Hf O O O O Hf O O O O Hf Hf O O O Hf O O Hf O O O O Hf O Hf Hf O O Hf Hf Hf O O O O O O O O O Hf O O Hf Hf Hf Hf O O O O Hf O O O O O O O O O O O O O O Te O Sc Te O Te Sc Sc Te Sc O O", "tags": "0001010110010101001110110111000101111000000100001001010101111010110001011212121111122222121211121222222211212221121212112122121111212212112221111111111111111111111111", "positions_angstrom": [[7.743, 0.365, 5.45], [9.655, 6.299, 8.069], [7.18, 1.645, 6.325], [8.346, 7.134, 10.802], [1.966, 5.513, 5.652], [2.6, 4.226, 9.498], [10.245, 7.582, 7.284], [2.11, 8.65, 10.029], [0.765, 9.499, 10.407], [6.762, 8.245, 5.256], [7.498, 1.3, 7.903], [5.966, 4.94, 11.929], [8.402, 5.485, 7.418], [7.923, 0.216, 12.588], [0.429, 5.288, 7.99], [1.172, 1.203, 12.852], [3.124, 0.401, 6.676], [3.268, 7.054, 7.414], [1.391, 8.593, 13.833], [2.351, 5.49, 10.537], [6.81, 6.812, 10.641], [9.973, 4.476, 5.699], [5.252, 6.272, 11.12], [5.033, 7.419, 12.264], [5.882, 6.712, 7.243], [0.08, 6.051, 12.474], [8.68, 8.652, 11.239], [7.066, 10.234, 10.044], [1.796, 0.036, 7.546], [5.55, 1.588, 6.126], [4.544, 6.226, 8.001], [1.988, 7.024, 9.976], [3.195, 3.532, 8.093], [9.221, 6.797, 9.5], [3.807, 2.316, 14.262], [2.464, 2.013, 13.43], [10.235, 5.216, 13.856], [1.057, 1.199, 8.441], [6.973, 10.341, 8.452], [4.412, 6.795, 5.116], [4.245, 4.676, 7.619], [9.366, 8.758, 5.264], [4.045, 2.17, 8.202], [5.066, 2.526, 13.192], [7.913, 9.271, 5.845], [8.308, 4.665, 6.021], [7.144, 5.593, 5.217], [2.264, 9.379, 8.592], [3.648, 5.51, 11.506], [2.872, 6.86, 5.837], [5.365, 10.351, 8.094], [4.694, 6.437, 9.568], [7.734, 9.245, 7.493], [3.287, 9.054, 11.105], [6.051, 6.814, 5.631], [1.294, 1.384, 11.218], [7.751, 3.126, 5.995], [8.32, 10.209, 11.093], [1.207, 10.13, 13.334], [3.004, 8.268, 13.642], [0.688, 7.515, 12.813], [1.903, 3.441, 7.081], [9.057, 6.196, 11.93], [0.908, 4.65, 6.558], [1.048, 5.19, 11.51], [4.106, 8.718, 12.484], [0.64, 10.018, 6.575], [0.274, 8.526, 6.084], [4.538, 0.976, 7.244], [0.53, 0.592, 10.016], [1.712, 7.989, 5.446], [9.425, 0.668, 10.333], [5.76, 9.574, 16.017], [2.242, 5.762, 22.062], [1.934, 2.222, 19.401], [10.215, 2.267, 21.856], [4.96, 9.224, 18.551], [2.242, 9.262, 22.065], [6.842, 9.294, 19.498], [7.055, 5.691, 18.886], [7.054, 4.572, 17.29], [0.288, 5.725, 19.697], [0.376, 0.88, 18.44], [3.708, 9.261, 23.463], [6.372, 0.518, 22.361], [7.488, 2.269, 22.064], [4.96, 5.767, 21.879], [6.372, 7.516, 22.361], [3.741, 3.821, 15.012], [5.003, 0.515, 23.836], [8.95, 2.452, 17.254], [7.818, 4.018, 23.88], [0.155, 9.368, 19.476], [3.708, 1.037, 19.095], [3.526, 3.724, 19.512], [7.485, 9.268, 22.066], [7.909, 8.496, 14.777], [3.708, 2.261, 23.463], [8.965, 2.266, 23.444], [10.257, 7.517, 23.81], [7.817, 0.519, 23.878], [10.213, 5.766, 21.856], [3.707, 5.761, 23.461], [4.96, 9.267, 21.88], [9.134, 6.299, 16.084], [6.696, 9.985, 14.287], [2.56, 7.511, 23.879], [9.314, 10.266, 16.407], [2.56, 4.011, 23.879], [5.003, 7.513, 23.836], [1.128, 0.511, 22.344], [3.476, 7.569, 20.354], [1.775, 7.525, 17.102], [1.128, 4.011, 22.341], [6.23, 0.513, 20.317], [2.56, 0.511, 23.884], [7.034, 2.704, 16.644], [8.965, 5.765, 23.443], [3.98, 5.748, 19.971], [4.953, 2.902, 17.392], [10.258, 4.013, 23.812], [3.418, 8.357, 16.491], [10.255, 0.516, 23.811], [5.003, 4.015, 23.837], [6.543, 7.44, 20.236], [4.961, 2.268, 21.88], [7.198, 7.761, 17.693], [8.732, 9.545, 19.127], [3.382, 9.496, 19.95], [2.04, 5.908, 18.532], [2.243, 2.26, 22.065], [8.827, 8.307, 16.586], [1.127, 7.512, 22.341], [8.964, 9.266, 23.444], [5.217, 7.813, 16.868], [7.487, 5.767, 22.064], [0.896, 8.274, 15.334], [7.199, 1.341, 14.948], [7.818, 7.516, 23.878], [6.372, 4.017, 22.362], [10.213, 9.266, 21.856], [6.156, 4.273, 20.089], [1.569, 0.296, 20.337], [2.063, 9.047, 18.541], [5.152, 6.368, 15.316], [5.097, 9.841, 13.061], [8.105, 3.724, 14.843], [0.694, 7.58, 20.324], [6.499, 1.149, 17.873], [10.317, 1.848, 13.414], [0.97, 3.9, 20.218], [8.987, 5.609, 19.098], [7.475, 2.795, 11.815], [1.886, 2.854, 17.543], [3.608, 5.74, 14.454], [4.902, 6.137, 18.257], [5.326, 2.334, 19.518], [5.701, 3.132, 11.502], [2.522, 5.795, 16.01], [8.425, 5.575, 14.523], [3.341, 4.127, 17.346], [4.732, 0.566, 17.16], [10.335, 1.331, 16.688], [8.399, 2.096, 13.467], [10.408, 7.955, 17.858], [4.124, 1.235, 15.361]]}, "structure_after_r2SCAN": {"cell_angstrom": [10.5, 10.5, 29.0], "elements": "O Si Si Si O O O Si O O O O O O O Si O O Si Si O O Si O O Si O O Si O Si O Si O Si O O O Si O O O O O Si Si O O O Si O O O O Si O O Si O O O O O Si O Si O Si Si Si O O O O Hf O O O Hf Hf O Hf O Hf Hf O O Hf O O O O Hf O O O O Hf Hf O O O Hf O O Hf O O O O Hf O Hf Hf O O Hf Hf Hf O O O O O O O O O Hf O O Hf Hf Hf Hf O O O O Hf O O O O O O O O O O O O O O Te O Sc Te O Te Sc Sc Te Sc O O", "tags": "0001010110010101001110110111000101111000000100001001010101111010110001011212121111122222121211121222222211212221121212112122121111212212112221111111111111111111111111", "positions_angstrom": [[7.743, 0.365, 5.45], [9.655, 6.299, 8.069], [7.18, 1.645, 6.325], [8.384, 7.19, 10.802], [1.966, 5.513, 5.652], [2.592, 4.229, 9.484], [10.245, 7.582, 7.284], [2.167, 8.674, 10.042], [0.847, 9.543, 10.457], [6.762, 8.245, 5.256], [7.498, 1.3, 7.903], [6.062, 4.93, 11.798], [8.402, 5.485, 7.418], [8.041, 0.281, 12.523], [0.429, 5.288, 7.99], [1.183, 1.32, 12.813], [3.124, 0.401, 6.676], [3.268, 7.054, 7.414], [1.44, 8.708, 13.755], [2.391, 5.491, 10.538], [6.832, 6.94, 10.684], [9.973, 4.476, 5.699], [5.306, 6.281, 11.099], [4.987, 7.375, 12.274], [5.882, 6.712, 7.243], [0.142, 6.13, 12.462], [8.773, 8.701, 11.192], [7.087, 10.237, 10.036], [1.796, 0.036, 7.546], [5.55, 1.588, 6.126], [4.544, 6.226, 8.001], [2.059, 7.044, 10.002], [3.195, 3.532, 8.093], [9.217, 6.8, 9.489], [3.869, 2.389, 14.129], [2.468, 2.142, 13.379], [10.302, 5.334, 13.853], [1.057, 1.199, 8.441], [6.973, 10.341, 8.452], [4.412, 6.795, 5.116], [4.245, 4.676, 7.619], [9.366, 8.758, 5.264], [4.045, 2.17, 8.202], [5.082, 2.515, 13.003], [7.913, 9.271, 5.845], [8.308, 4.665, 6.021], [7.144, 5.593, 5.217], [2.264, 9.379, 8.592], [3.725, 5.434, 11.453], [2.872, 6.86, 5.837], [5.365, 10.351, 8.094], [4.747, 6.459, 9.553], [7.734, 9.245, 7.493], [3.405, 9.106, 11.026], [6.051, 6.814, 5.631], [1.314, 1.465, 11.178], [7.751, 3.126, 5.995], [8.379, 10.246, 11.037], [1.191, 10.25, 13.303], [3.057, 8.451, 13.569], [0.772, 7.6, 12.737], [1.903, 3.441, 7.081], [9.116, 6.255, 11.914], [0.908, 4.65, 6.558], [1.1, 5.226, 11.522], [4.193, 8.776, 12.422], [0.64, 10.018, 6.575], [0.274, 8.526, 6.084], [4.538, 0.976, 7.244], [0.575, 0.615, 10.01], [1.712, 7.989, 5.446], [9.465, 0.684, 10.248], [5.87, 9.657, 15.87], [2.464, 5.852, 21.865], [2.128, 2.314, 19.217], [10.438, 2.356, 21.658], [5.132, 9.299, 18.384], [2.465, 9.352, 21.868], [7.035, 9.381, 19.288], [7.236, 5.768, 18.726], [7.237, 4.704, 17.084], [0.463, 5.82, 19.525], [0.562, 0.982, 18.24], [3.931, 9.351, 23.265], [6.595, 0.608, 22.163], [7.711, 2.359, 21.866], [5.183, 5.857, 21.681], [6.595, 7.606, 22.164], [3.91, 3.912, 14.837], [5.226, 0.605, 23.638], [9.157, 2.55, 17.003], [8.041, 4.108, 23.682], [0.346, 9.454, 19.31], [3.904, 1.128, 18.91], [3.722, 3.805, 19.344], [7.708, 9.358, 21.868], [8.06, 8.57, 14.697], [3.931, 2.35, 23.265], [9.188, 2.356, 23.246], [10.48, 7.606, 23.613], [8.04, 0.609, 23.681], [10.436, 5.855, 21.658], [3.93, 5.851, 23.263], [5.183, 9.356, 21.682], [9.284, 6.394, 16.048], [6.85, 10.049, 14.184], [2.783, 7.6, 23.681], [9.544, 10.375, 16.19], [2.783, 4.101, 23.681], [5.226, 7.602, 23.638], [1.351, 0.601, 22.146], [3.661, 7.667, 20.188], [1.94, 7.578, 16.971], [1.351, 4.101, 22.143], [6.447, 0.599, 20.12], [2.782, 0.601, 23.686], [7.215, 2.807, 16.477], [9.188, 5.855, 23.246], [4.124, 5.841, 19.811], [5.16, 2.986, 17.218], [10.481, 4.103, 23.614], [3.58, 8.374, 16.338], [10.478, 0.606, 23.614], [5.226, 4.105, 23.639], [6.76, 7.533, 20.048], [5.184, 2.358, 21.682], [7.355, 7.86, 17.53], [8.928, 9.612, 18.845], [3.574, 9.586, 19.772], [2.256, 5.996, 18.4], [2.466, 2.35, 21.867], [9.034, 8.429, 16.498], [1.35, 7.602, 22.143], [9.187, 9.356, 23.246], [5.383, 7.873, 16.713], [7.71, 5.856, 21.866], [0.97, 8.34, 15.252], [7.277, 1.44, 14.806], [8.041, 7.606, 23.68], [6.595, 4.107, 22.164], [10.436, 9.356, 21.658], [6.392, 4.324, 19.9], [1.767, 0.384, 20.144], [2.239, 9.128, 18.372], [5.268, 6.401, 15.18], [5.272, 9.839, 12.93], [8.142, 3.834, 14.667], [0.899, 7.67, 20.146], [6.688, 1.229, 17.696], [10.326, 1.984, 13.34], [1.175, 4.0, 20.024], [9.159, 5.656, 18.956], [7.435, 2.734, 11.581], [2.108, 2.953, 17.37], [3.713, 5.811, 14.329], [5.081, 6.213, 18.109], [5.543, 2.41, 19.354], [5.677, 3.152, 11.329], [2.645, 5.838, 15.877], [8.505, 5.699, 14.52], [3.56, 4.221, 17.203], [4.896, 0.675, 16.998], [10.547, 1.432, 16.484], [8.408, 2.225, 13.3], [10.588, 7.97, 17.76], [4.181, 1.304, 15.221]]}, "run_times": ["melt and quench of 2 cells with the learned potential PET-MAD, 64 runs (166 atoms): 2,055 to 4,814 s each on 4 vCPUs (AMD EPYC, Intel Xeon).", "r²SCAN relaxation, 128 runs (166 atoms): 116 to 928 s each on 16 vCPUs (AMD EPYC, Intel Xeon).", "HSE06 single point, 4 runs (166 atoms): 445 to 542 s each on 16 vCPUs (AMD EPYC)."]}